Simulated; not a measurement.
{"formula": "NdTe2", "space_group": "P4/nmm", "property": "relaxed structure and ground state", "method": {"name": "r²SCAN+D3", "program": "our DFT code", "in_general": "The crystal is relaxed with density functional theory in our DFT code, a plane-wave PAW code, using r²SCAN+D3, with spin. That is r²SCAN, a meta-GGA functional, with the D3(BJ) correction for dispersion forces. DFT starts from a learned potential's guess (PET-MAD or PET-OMat) where that lies near the starting structure, and from the starting structure too where the guess goes far. A few collinear magnetic orders are tried wherever a moment survives, and the relaxation keeps the starting symmetry unless such an order lowers it. All this is at 0 K, for perfectly ordered crystals, without zero-point energy, spin–orbit coupling or a Hubbard U. D3 adds an attraction between pairs of atoms, whose strength goes by their elements and their numbers of neighbours. It is used with Becke–Johnson damping and without its three-body term. D4 has one, but its pair terms differ too, since they depend on charges and have other fitted numbers. In the binding between layers, chains or molecules, that difference outweighed the triples in about half of 38 crystals that we compared. For some elements the pairs' strength can change abruptly with the number of neighbours, which put steps of up to 75 meV per atom in the energies of their measured crystals as we scaled the cells. Such steps turned up with Cr, Mn, Fe, Co, Ni, Ge, Mo, Tc, Ru, Pd, In, Sn, W, Re, Tl and Pb, though seldom with some of them.", "caveats": ["Holding 4f in the core leaves false steps in formation energy. Beyond La's own error against measurement, our sesquioxides in plain r²SCAN are bound too weakly by 0.4 eV for each Pr, 0.25 for Nd and 0.1 for Sm, and too strongly by up to 0.1 for Tb to Er and 0.2 for Tm.", "The steps are smaller in alloys. The energy above competing phases mostly cancels these steps. A frozen 4f shell overstates the lanthanides' contraction. In our r²SCAN tests against measured cells, insulators' volumes were typically 2% too large with Pr or Nd and 1 to 2% too small with Dy to Tm, against 0.5% too large with Y, La or Lu.", "Our PAW files hold the 4f electrons of Nd in the core, as those of a trivalent ion, so its 4f moments and levels are left out unless a method treats that shell by name."]}, "notes": ["Nd is calculated as trivalent, with its 4f electrons held in the core, so their moment and levels are left out. Its PAW file is pslibrary's, regenerated by Quantum ESPRESSO 7.5's atomic code with an added f projector that was set by agreement with VASP.", "Holding 4f in the core leaves false steps in formation energy. Beyond La's own error against measurement, our sesquioxides in plain r²SCAN are bound too weakly by 0.4 eV for each Pr, 0.25 for Nd and 0.1 for Sm, and too strongly by up to 0.1 for Tb to Er and 0.2 for Tm. Gd's and Lu's, with 4f in the valence, are 0.15 and 0.2 too weak on that scale. The steps are smaller in alloys. The energy above competing phases mostly cancels these steps. A frozen 4f shell overstates the lanthanides' contraction. In our r²SCAN tests against measured cells, insulators' volumes were typically 2% too large with Pr or Nd and 1 to 2% too small with Dy to Tm, against 0.5% too large with Y, La or Lu."], "structure": {"origin_choice": 2, "cell": {"a": 4.494, "c": 9.079}, "sites": [["Nd", "2c", 0.25, 0.25, 0.2712], ["Te", "2a", 0.75, 0.25, 0], ["Te", "2c", 0.25, 0.25, 0.6304]], "relaxed_in": "r²SCAN+D3", "starting_structure": "a calculated one from the Materials Project", "before_relaxation": {"space_group": "P4/nmm", "origin_choice": 2, "cell": {"a": 4.514, "c": 9.171}, "sites": [["Nd", "2c", 0.25, 0.25, 0.2721], ["Te", "2a", 0.75, 0.25, 0], ["Te", "2c", 0.25, 0.25, 0.6297]]}}, "values": {"volume_Å3_per_atom": 30.55, "density_g_per_cm3": 7.24, "formation_energy_eV_per_atom": -1.498, "band_gap_eV": 0.0, "magnetic_order_without_4f_moments": "none"}, "notes_on_the_results": {"notes": ["Relaxed NdTe₂: space group P4/nmm, 6 atoms in the primitive cell, 30.55 Å³ per atom, 7.24 g/cm³", "Neighbours: Nd has 9 Te (1 at 3.26, 4 at 3.30 and 4 at 3.33 Å). Te1 has 4 Te at 3.18 Å and 4 Nd at 3.33 Å. Te2 has 5 Nd (1 at 3.26 and 4 at 3.30 Å).", "Formation energy: −1.498 eV per atom, from double hcp Nd (space group P6_3/mmc) and trigonal Te (space group P3_121).", "Magnetism: no moments. No lower state came from starting with parallel spins. Nd's 4f moment is left out, since its 4f electrons are held in the core.", "Band gap (r²SCAN+D3): none, so it is a metal. The density of states at the Fermi level, averaged over about 0.1 eV, is 0.18 per eV per atom."]}, "run_times": {"this_calculation": ["The learned potential PET-OMat, first guess at the structure, which DFT may not use (6 atoms): 10 s on 4 vCPUs (AMD EPYC).", "Our DFT code, r²SCAN+D3 single point, 5 runs (6 atoms): from 5 s (192 k-points, light settings) to 9 s (486 k-points) on 4 vCPUs (AMD EPYC), summing to 34 s.", "Our DFT code, r²SCAN+D3 relaxation (6 atoms, 196 k-points, 5 steps): 11 s on 4 vCPUs (AMD EPYC).", "Our DFT code, r²SCAN+D3 relaxation (6 atoms, 486 k-points, 4 steps): 27 s on 16 vCPUs (Intel Xeon).", "Our DFT code, r²SCAN+D3 single point with band energies (6 atoms, 216 k-points, bands at 126 k-points): 12 s on 4 vCPUs (AMD EPYC).", "s-dftd3, D3 dispersion energies at several volumes (6 atoms): 1 s on 4 vCPUs (Intel Xeon).", "Together these used 12 vCPU-minutes."]}}